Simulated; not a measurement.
{"formula": "Hg2GeO4", "space_group": "Fddd", "property": "point defect", "of": {"defect": "Cl on O's site"}, "method": {"name": "r²SCAN+rVV10 supercell at one k-point, searched from several starting structures in PBEsol, relaxed in VASP, given its energies by single points in our DFT code, corrected for its size, and set against HSE06's band edges", "program": "VASP 6.6.1 for the supercells' structures, with our DFT code for their energies, our DFT code for the band edges and the permittivity, and pydefect 0.10.1 for the correction", "known_error": "Twenty donors' levels were 0.15 eV from measured ones on average, but the seven deeper than 0.1 eV were 0.4 off and the worst 1.4; formation energies were 0.5 eV off for Schottky and Frenkel pairs, nearly all in halides, and a like calculation of neutral oxygen vacancies was 0.8 eV off. All those tests but the oxygen vacancies' had VASP's energies for the supercells, and not our DFT code's. The cells weren't relaxed again in our DFT code, which would usually change the energies only slightly."}, "notes": ["Charges from +1 to −1 were calculated, in a supercell of 56 atoms whose images lie 10.2 Å apart. There, at one mean-value k-point, away from Γ, VASP relaxed eleven defect structures with PBEsol, and then, with r²SCAN+rVV10, the best at each charge that the defect held. A relaxation stops, often at its first step in the second functional, once it is predicted to gain under 4 meV more in the first or 8 meV in the second, and that gain is counted. One that runs out of steps may have up to 50 meV left. The size correction (after Kumagai and Oba) uses a static permittivity of 8.8 to 14.6 by axis.", "Only the nearest neighbours are listed, so longer bonds may be left out.", "The remaining notes are on the crystal's structure and ground state.", "The gap in r²SCAN+rVV10 is typically 20 to 30% too narrow, by our tests."], "caution": "Some of these results are doubtful; see the notes after them.", "structure": {"origin_choice": 2, "cell": {"a": 6.639, "b": 10.483, "c": 11.529}, "sites": [["Hg", "16f", 0.125, 0.4512, 0.125], ["Ge", "8a", 0.125, 0.125, 0.125], ["O", "32h", 0.0187, 0.268, 0.4584]], "relaxed_in": "r²SCAN+rVV10", "starting_structure": "a measured one from the Crystallography Open Database"}, "values": {"host_band_gap_eV": 2.29, "stable_charges": [1, 0], "transition_levels": [{"charges": "+1/0", "above_valence_band_eV": 2.24, "below_conduction_band_eV": 0.04, "kind": "shallow donor"}], "formation_energy_with_fermi_level_at_valence_band_top_eV": {"+1": -0.15, "0": 2.09}, "formation_energy_with_fermi_level_in_mid_gap_eV": 0.99, "growth_for_these_energies": {"chemical_potentials_from_elements_at_0_K_eV": {"Cl": -1.54, "O": -0.89}, "in_equilibrium_with": ["the phases into which the crystal would decompose, in its place", "solid GeO₂ from the Materials Project", "solid HgO from the Materials Project", "solid Hg₃OCl from the Materials Project", "solid Hg₆Ge₂O₇ (structure by analogy)"]}}, "ground_state": {"method": "r²SCAN+rVV10", "program": "our DFT code", "energy_above_hull_meV_per_atom": 18, "magnetic_order": "none"}, "notes_on_the_results": {"notes": ["Aligned by the mean electrostatic potential, HSE06's valence-band top lies 0.64 eV below r²SCAN+rVV10's, and its conduction-band bottom 0.28 eV above r²SCAN+rVV10's, whose gap is 1.37 eV with the supercell's settings. These values leave out spin–orbit coupling, which hardly changes the ground state's gap. Unless it is said below, a deep level stays put while those edges move, so its depth changes by that edge's shift.", "The formation energies and levels are from single points in our DFT code with r²SCAN+rVV10, at the same k-point, on the structures that VASP relaxed: the perfect cell's and the defect's at charges of +1 and −1. The elements' energies are our DFT code's too, as the chemical potentials are. The structures, the spins, the orbitals that decide which states count and the band masses are VASP's. So are r²SCAN's own gap and band edges above.", "The level (+1/0) is shallow: no deeper state of its electron was found by a search that began in PBEsol, and a hydrogen-like model with a calculated band mass of 0.4 free-electron masses binds it by roughly 0.045 eV.", "At a charge of +1, it has 2 Hg at 2.34 to 2.82 Å, 1 Ge at 2.66 Å and 1 O at 2.73 Å, where O had 1 Ge at 1.76 Å, 2 Hg at 2.07 to 2.67 Å and 1 O at 2.71 Å, and one Ge atom has moved 1.1 Å away from the defect's site.", "By these energies the crystal can't form from O₂ at 1000 K and 1 bar (−1.10 eV for O), so, of the growths that its competing phases allow, the one that needs the least of that gas is taken, whether or not it is the best. These energies put the crystal 18 meV per atom above its competing phases of other formulas, which is within the functional's error, so it is taken as level with them, which narrows the chemical potentials' range or fixes them.", "At a charge of −1 the extra electrons spread widely from each of the search's usual starting structures that settled in PBEsol, whose conduction band lies too low. So four distorted starting structures were relaxed again at a k-point where that band lies 0.24 eV higher. The lowest structure that kept those electrons localised was relaxed in r²SCAN+rVV10 at the usual k-point, and kept them there too.", "With the Fermi level at the valence-band top, the formation energy is 5.85 eV at a charge of −1. By these runs that charge is never stable, and in a larger cell the defect may not keep it.", "With the Fermi level less than 0.15 eV above the valence-band top its energy is below zero, so it would form until it had pushed the Fermi level back. The supercell's shape and volume were held, and the strain around this Cl reaches its images, so the formation energies may be too high or too low.", "The remaining notes are on the crystal's structure and ground state.", "Learned potentials relaxed some other structures of this formula and put them higher, and DFT didn't calculate them, so one may still be lower."]}, "run_times": {"this_property": ["Our DFT code, r²SCAN single point, 2 runs (14 atoms): 8 s (45 k-points) and 15 s (6×6×6 k-mesh) on 4 vCPUs (AMD EPYC).", "Our DFT code, r²SCAN single point with band energies, 3 runs (14 atoms): from 8 s (45 k-points, bands at 12 k-points) to 14 s (45 k-points, bands at 58 k-points) on 4 vCPUs (AMD EPYC), summing to 33 s.", "Our DFT code, HSE06 single point with band energies (14 atoms, 105 k-points, bands at 3 k-points): 2.0 min on 16 vCPUs (AMD EPYC).", "Our DFT code, r²SCAN DFPT Γ-point phonons, permittivity and Born charges with their ground state (14 atoms, 5×5×5 k-mesh, further k-points of its own for the field's response): 86 s on 16 vCPUs (AMD EPYC).", "pydefect, finite-size charge corrections, 11 runs: 2 to 3 s each on 4 vCPUs (AMD EPYC), summing to 26 s.", "Our DFT code, r²SCAN+rVV10 single point, 3 runs (56 atoms, 1 k-point): from 20 s (charged cell) to 44 s on 4 vCPUs (Intel Xeon), summing to 88 s.", "Our DFT code, r²SCAN+rVV10 single point with band energies (14 atoms, 105 k-points, bands at 4 k-points): 27 s on 4 vCPUs (Intel Xeon).", "Its runs, timed or not, include those on the perfect crystal, and any on an element, but not those behind its hull of competing phases."]}}